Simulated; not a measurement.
{"formula": "In2AlN3", "space_group": "Cmc2_1", "property": "Seebeck coefficient against doping and temperature", "of": {"carriers": "holes"}, "method": {"name": "Boltzmann equation at a constant relaxation time, on HSE06's bands with spin–orbit coupling, as our own script fitted them to its levels and r²SCAN's", "program": "The DFT code and BoltzTraP2 26.3.1"}, "notes": ["BoltzTraP2 interpolated the bands from 167 k-points that symmetry leaves distinct, and misses further points near the edges by about 1 meV.", "Each mass is that of one parabolic band with as many holes and the same conductivity or Seebeck coefficient.", "The values without an axis are for grains of all orientations side by side.", "While one sign of carrier conducts, the coefficient depends on how the relaxation time changes with energy, and not on its length. The second set of values has scattering in proportion to the density of states, which in doped crystals missed measurements by more, nearly always falling short, and sometimes had the wrong sign.", "Doping only moves the Fermi level in the static crystal's bands, which is crude at 10²¹ per cm³. Phonon drag and polarons are left out, and whether the crystal can be so doped or so heated isn't calculated.", "The remaining notes are on the crystal's structure and ground state.", "The gap in r²SCAN is typically 20 to 30% too narrow, by our tests."], "caution": "Some of these results are doubtful; see the notes after them.", "structure": {"cell": {"a": 10.206, "b": 5.874, "c": 5.442}, "sites": [["In", "8b", 0.1619, 0.1736, 0], ["Al", "4a", 0, 0.341, 0.4976], ["N", "4a", 0, 0.3681, 0.1487], ["N", "8b", 0.1512, 0.1817, 0.601]], "relaxed_in": "r²SCAN", "starting_structure": "a calculated one from the Alexandria database"}, "values": {"net_doping_per_cm3": [1e+18, 1e+19, 1e+20, 1e+21], "seebeck_coefficient_microvolt_per_K": {"300 K": [624, 428, 241, 101], "600 K": [740, 542, 346, 169], "900 K": [798, 600, 402, 213]}, "seebeck_coefficient_with_scattering_by_density_of_states_microvolt_per_K": {"300 K": [535, 340, 166, 55], "600 K": [655, 457, 265, 102], "900 K": [719, 521, 324, 143]}, "seebeck_coefficient_by_axis_microvolt_per_K": {"a": {"300 K": [614, 417, 233, 98], "600 K": [731, 533, 338, 162], "900 K": [786, 588, 391, 201]}, "b": {"300 K": [626, 428, 240, 101], "600 K": [741, 543, 347, 170], "900 K": [799, 600, 403, 214]}, "c": {"300 K": [638, 441, 252, 103], "600 K": [749, 551, 355, 175], "900 K": [809, 611, 414, 225]}}, "conductivity_over_relaxation_time_1e18_per_ohm_m_s": {"300 K": [0.016, 0.16, 1.6, 16], "600 K": [0.015, 0.15, 1.5, 15], "900 K": [0.014, 0.14, 1.4, 13]}, "conductivity_over_relaxation_time_by_axis_1e18_per_ohm_m_s": {"a": {"300 K": [0.019, 0.19, 1.8, 16], "600 K": [0.016, 0.16, 1.6, 15], "900 K": [0.014, 0.14, 1.4, 13]}, "b": {"300 K": [0.018, 0.18, 1.7, 17], "600 K": [0.017, 0.17, 1.7, 16], "900 K": [0.015, 0.15, 1.5, 15]}, "c": {"300 K": [0.013, 0.13, 1.3, 14], "600 K": [0.013, 0.13, 1.3, 13], "900 K": [0.013, 0.13, 1.3, 12]}}, "fermi_level_below_the_valence_band_top_eV": {"300 K": [-0.11, -0.05, 0.01, 0.12], "600 K": [-0.3, -0.18, -0.06, 0.1], "900 K": [-0.51, -0.33, -0.15, 0.05]}, "conductivity_mass_in_electron_masses": {"300 K": [1.7, 1.7, 1.7, 1.8], "600 K": [1.8, 1.8, 1.8, 1.9], "900 K": [2.0, 2.0, 2.0, 2.1]}, "seebeck_mass_in_electron_masses": {"300 K": [2.8, 2.8, 2.9, 3.6], "600 K": [3.4, 3.4, 3.4, 3.6], "900 K": [3.5, 3.5, 3.5, 3.6]}, "highest_power_factor_over_relaxation_time_1e10_W_per_m_K2_s": {"300 K": 16, "600 K": 43, "900 K": 61}, "doping_at_that_power_factor_per_cm3": {"300 K": 1e+21, "600 K": 1e+21, "900 K": 1e+21}, "seebeck_coefficient_at_that_power_factor_microvolt_per_K": {"300 K": 101, "600 K": 169, "900 K": 213}, "gap_of_these_bands_eV": 2.07}, "ground_state": {"method": "r²SCAN", "program": "dft", "energy_above_hull_meV_per_atom": 12, "magnetic_order": "none"}, "notes_on_the_results": {"notes": ["The bands are r²SCAN's, corrected by a fit to HSE06's own levels at 48 k-points. Near the edges the fit misses a point that is left out of it by about 3 meV, on average.", "The bands have a gap of 2.07 eV, against a gap of 1.36 eV in r²SCAN with spin–orbit coupling.", "Within 0.3 eV of their top, the valence bands have maxima at Γ (one valley, shared by 2 bands), at Γ (one valley, 0.05 eV lower), at a point near k = (1, 0.33, 0) (2 valleys, 0.13 eV lower), at the zone-boundary point k = (0, 0, 0.5) (one valley, 0.23 eV lower) and further off at other points. Here k is in the reciprocal axes of the conventional cell. Valleys with a barrier of under 15 meV between them count as one.", "The highest power factor is sought among the dopings of 10¹⁷ to 10²¹ per cm³ that give the coefficient the carriers' own sign, and leave the Fermi level within 0.5 eV of the gap. At 300, 600 and 900 K it is still rising at one of those limits."], "on_the_method": {"known_error": "In our only tests with gaps over 1 eV in r²SCAN, on three oxides and TiCoSb, whose gaps reach 2.2 eV, it fell short of all 14 measured coefficients, typically by a third."}}, "run_times": {"this_property": ["r²SCAN+SOC single point with band energies, 7 runs (12 atoms, 72 k-points): from 10 s (bands at 8 k-points) to 27 s (bands at 85 k-points) on 16 vCPUs (AMD EPYC), summing to 1.8 min.", "Gaussian-process model of a hybrid's correction to the bands, 3 runs: 2 s each on 4 vCPUs (AMD EPYC), summing to 6 s.", "HSE06+SOC single point with band energies, 2 runs (12 atoms, 3×3×3 k-mesh, light settings): 2.7 min (bands at 22 k-points) and 3.1 min (bands at 18 k-points) on 16 vCPUs (AMD EPYC).", "BoltzTraP2, band interpolation and Boltzmann transport (12 atoms, 14 bands, 167 irreducible k-points): 16 s on 4 vCPUs (AMD EPYC).", "BoltzTraP2, band interpolation and search for valleys (12 atoms, 14 bands, 167 irreducible k-points): 17 s on 4 vCPUs (AMD EPYC).", "Together these used 2.0 vCPU-hours."]}}